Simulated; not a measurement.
{"formula": "Sr2S", "space_group": "P4/nmm", "property": "one free layer's structure and bands, and the energy to peel it off the crystal", "method": {"name": "r²SCAN+rVV10", "program": "dft", "known_error": "In our tests its exfoliation energies lay within the wide scatter of measurements for three crystals and 35% under the one measurement for a fourth, and of gapless layers only graphene has been compared, whose work function it put 0.3 eV too low."}, "notes": ["The layer's values leave out spin–orbit coupling.", "The layer was relaxed with about 14 Å of vacuum between its images, keeping its symmetry, and wasn't tested for distortions or unstable vibrations. Its cell is converged to about 0.3% by its stress, with any steps made between relaxations in fixed cells.", "The space group and the ground state are the bulk crystal's, as are the sizes of the errors in the later notes, though their warnings about the method hold for the layer too."], "caution": "Some of these results are doubtful; see the notes after them.", "values": {"exfoliation_energy_meV_per_Å2": 56.3, "exfoliation_energy_meV_per_atom": 171, "layer_band_gap_eV": 0.0, "layer_work_function_eV": 2.4, "layer_magnetic_order": "none", "layer_thickness_between_outermost_nuclei_Å": 8.97, "layer_strain_when_freed_percent": -0.7, "layer_spacing_in_the_crystal_Å": 11.94, "shortest_contact_between_layers_Å": 4.19}, "structure": {"free_layer": {"layer_group_in_its_standard_setting": "p4/nmm", "cell": {"a": 4.24, "b": 4.24, "gamma": 90.0}, "columns": ["element", "x", "y", "height_Å"], "atoms": [["Sr", 0.0, 0.0, -4.483], ["Sr", 0.5, 0.5, -1.499], ["Sr", 0.0, 0.0, 1.499], ["Sr", 0.5, 0.5, 4.483], ["S", 0.0, 0.0, -1.497], ["S", 0.5, 0.5, 1.497]], "relaxed_in": "r²SCAN+rVV10"}, "bulk_crystal": {"origin_choice": 2, "cell": {"a": 4.271, "c": 11.941}, "sites": [["Sr", "2c", 0.25, 0.25, 0.1215], ["Sr", "2c", 0.25, 0.25, 0.6243], ["S", "2c", 0.25, 0.25, 0.3745]], "relaxed_in": "r²SCAN+rVV10", "starting_structure": "a calculated one from the Open Quantum Materials Database"}}, "ground_state": {"method": "r²SCAN+rVV10", "program": "dft", "energy_above_hull_meV_per_atom": 76, "magnetic_order": "ferromagnetic", "kind_of_order_is_decided_in_this_method": false}, "notes_on_the_results": {"notes": ["The search for a better stacking stopped, since the crystal's electrons seem to fall to a lower state as soon as the layers slide. In the DFT code a slip of only 0.12 Å ended 5.6 meV per atom lower than the forces and stresses account for, so the crystal's own energy and bands may be those of a higher state. The exfoliation energy and the free layer's values may share that fault.", "The layer's bands touch or nearly do, so in this method any gap is under 0.05 eV.", "The crystal's moments died in the free layer, and its values are without them. A run can lose moments even where they would lower its energy, so the layer may still be magnetic.", "The shortest contact between the crystal's layers is Sr–Sr, which may be partly a chemical bond, unlike those in the van der Waals crystals of our tests.", "The remaining notes are on the crystal's structure and ground state.", "The magnetic order is undecided, since the lowest states are too close to rank with confidence. DFT often gives a metal weak moments that the real one lacks, so this one's may not be real."]}, "run_times": {"this_property": ["r²SCAN+rVV10 single point, 2 runs (6 atoms, 1,014 k-points, spin-polarised): 28 to 65 s each on 16 vCPUs (AMD EPYC).", "r²SCAN+rVV10 single point, 2 runs (6 atoms, 169 k-points, cell with vacuum): 12 s and 73 s (spin-polarised) on 4 vCPUs (AMD EPYC).", "r²SCAN+rVV10 relaxation in a fixed cell, 3 runs (6 atoms, 169 k-points, cell with vacuum): from 7 s (3 steps) to 11 s (4 steps) on 16 vCPUs (AMD EPYC), summing to 26 s.", "r²SCAN+rVV10 single point with band energies (6 atoms, 169 k-points, bands at 76 k-points, cell with vacuum): 8 s on 16 vCPUs (AMD EPYC).", "Together these used 40 vCPU-minutes."]}}